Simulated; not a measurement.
{"formula": "Ba4AsS2Br", "space_group": "P2/m", "property": "orbital make-up of the electronic states", "method": {"name": "r²SCAN+rVV10, with Löwdin's projections of the states", "program": "our DFT code", "known_error": "In our tests on 61 crystals, our DFT code and VASP agreed within 0.05 eV on a centre and 1 point on a share nine times in ten, but another choice of orbitals often changes a share by 10 to 60% of itself, and typically moves a centre by 0.1 eV, or by 0.3 for an early metal's d and 0.7 for a metal's p."}, "notes": ["Our DFT code projects the states on free atoms' orbitals, made orthogonal by Löwdin's method, and our own script averages over energy, so counts and shares are approximate.", "A shell's centre is the mean energy of the middle 80% of its filled states, over all its element's atoms, and its marks are the means around their 10% and 90% points. Its count includes its share of the bonds, so a formally empty shell has one too.", "Energies are from the valence-band top, and states are counted down to −17 eV. A shell may have gaps between its marks, so its centre is a mean and needn't be a level. Weight in a distant band can pull a mark far out, and the centre too.", "The shares of the highest filled and the lowest empty state are means over any states that are degenerate with them. Those within 0.3 eV can differ, since a flatter band nearby can outweigh that state.", "The rest of the states lies in shells that aren't named, such as most elements' outer s, or in no orbital, as between the atoms. Most metals' empty p shells aren't projected on, so their neighbours' counts and shares take in part of that weight.", "The empty d shell of Ba is projected on for the shares, and not for the counts.", "The d shell of Ba is wide enough to take in part of the neighbours' states, so its weight in the filled states can be too high.", "These states are calculated without spin–orbit coupling, which would split Ba 5p and Br 4p."], "caution": "The crystal's structure or ground state is in some doubt; see the notes after the results.", "values": {"filled_shells": {"Ba 5p": {"electrons_per_atom": 6.0, "centre_eV": -13.45, "lower_mark_eV": -14.1, "upper_mark_eV": -12.6}, "As 4s": {"electrons_per_atom": 1.8, "centre_eV": -8.63, "lower_mark_eV": -9.7, "upper_mark_eV": -8.6}, "As 4p": {"electrons_per_atom": 5.0, "centre_eV": -0.66, "lower_mark_eV": -1.3, "upper_mark_eV": -0.4}, "S 3p": {"electrons_per_atom": 5.5, "centre_eV": -2.7, "lower_mark_eV": -3.1, "upper_mark_eV": -2.3}, "Br 4p": {"electrons_per_atom": 5.8, "centre_eV": -5.11, "lower_mark_eV": -5.3, "upper_mark_eV": -4.9}}, "shares_within_0.3_eV_of_the_valence_band_top_percent": {"As 4p": 68, "Ba 5d": 25, "S 3p": 4, "the rest": 3}, "shares_within_0.3_eV_of_the_conduction_band_bottom_percent": {"Ba 5d": 94, "As 4p": 2, "S 3p": 1, "the rest": 3}, "shares_of_the_highest_filled_state_percent": {"As 4p": 72, "Ba 5d": 15, "S 3p": 10, "the rest": 3}, "shares_of_the_lowest_empty_state_percent": {"Ba 5d": 98, "the rest": 2}}, "structure": {"cell": {"a": 7.989, "b": 4.633, "c": 7.975, "beta": 108.92}, "sites": [["Ba", "2m", 0.2676, 0, 0.7694], ["Ba", "2n", 0.2561, 0.5, 0.2425], ["As", "1a", 0, 0, 0], ["S", "1e", 0.5, 0.5, 0], ["S", "1g", 0.5, 0, 0.5], ["Br", "1f", 0, 0.5, 0.5]], "relaxed_in": "r²SCAN+rVV10", "starting_structure": "a calculated one from the Alexandria database"}, "ground_state": {"method": "r²SCAN+rVV10", "program": "our DFT code", "energy_above_hull_meV_per_atom": 34, "magnetic_order": "none"}, "notes_on_the_results": {"notes": ["The highest energy at which Ba 5p holds most of the states is −12.90 eV, and the next band begins 0.85 eV above that.", "The remaining notes are on the crystal's structure and ground state.", "At its size, the gap in r²SCAN+rVV10 is typically 20 to 40% too narrow, by our tests, and can be under half the real one."]}, "run_times": {"this_property": ["Our DFT code, r²SCAN+rVV10 single point with density of states, 2 runs (8 atoms, 112 k-points, 768-point k-mesh for the density of states): 42 to 46 s each on 16 vCPUs (Intel Xeon).", "Of these, the runs added for the analysis of the shells (methods run: r²SCAN+rVV10) used 12 vCPU-minutes.", "Of these, the runs added for the analysis of the band edges (methods run: r²SCAN+rVV10) used 11 vCPU-minutes.", "A calculation may also rest on runs that weren't added for it."]}}